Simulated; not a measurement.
{"formula": "Er2Mg", "space_group": "I4/mmm", "property": "magnetic ground state among collinear orders", "method": {"name": "r²SCAN", "program": "our DFT code", "known_error": "On metals with no moment on V to Ni or in an f shell in our tests, it told rightly whether a magnet has a net moment or is an antiferromagnet in 4 of 7, gave moments to 7 of 18 that have no magnetic order, and made weak magnets' moments several times too large. Its competing phases and elements may have used one too. Put on one zero, their energies agreed within 0.13 meV per atom in nine of ten, but about one magnetic run in fifty ended in another state."}, "notes": ["The moments are spins alone, and a site's is that within a sphere whose radius is about 0.4 of its atom's shortest bond.", "Er is calculated as trivalent, with its 4f electrons held in the core, so their moment and levels are left out. Its PAW file is pslibrary's, regenerated with an added f projector that was set by agreement with VASP.", "r²SCAN can give a metal moments that are too large, or that the real one lacks, and can choose the wrong order."], "caution": "Some of these results are doubtful; see the notes after them.", "structure": {"cell": {"a": 3.582, "c": 13.266}, "sites": [["Er", "4e", 0, 0, 0.3389], ["Mg", "2a", 0, 0, 0]], "relaxed_in": "r²SCAN", "starting_structure": "a calculated one from the Materials Project"}, "values": {"magnetic_order_without_4f_moments": "ferromagnetic", "kind_of_order_is_decided_in_this_method": true, "net_moment_without_4f_moments_μB_per_formula_unit": 1.06, "magnetisation_without_4f_moments_T": 0.15, "site_moments_without_4f_moments_μB": {"Er": 0.27}, "spin_polarisation_at_fermi_level_percent_without_4f_moments": -15, "list_of_orders": [{"order": "parallel spins", "energy_meV_per_magnetic_atom": 0}, {"order": "spins opposed in all of the Er–Er pairs at 4.28 Å", "energy_meV_per_magnetic_atom": 26}, {"order": "no moments", "energy_meV_per_magnetic_atom": 42}]}, "ground_state": {"method": "r²SCAN", "program": "our DFT code", "energy_above_hull_meV_per_atom": 12}, "notes_on_the_results": {"notes": ["By their coarse meshes of k-points, the list's energies can be several meV off.", "Its only moments lie outside the 4f shells of Er. The real crystal's order would be set by the 4f moments, which are left out.", "The polarisation is averaged over about 0.1 eV, and is negative since it favours the minority spin.", "The crystal lies 12 meV per atom above another structure of this formula, one from the Materials Project in space group Cmcm.", "This is the lowest state found from ten collinear starts. The list's distances and energies, per Er, are from rougher runs with fewer k-points, on the structure relaxed from parallel spins. With the two compared states relaxed and with the full k-points, the best other state lies 23 meV per Er higher."]}}